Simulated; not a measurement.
{"formula": "Pb2MnWO6", "space_group": "Fm-3m", "property": "magnetic ground state among collinear orders", "method": {"name": "r²SCAN+U (U = 1.7 eV on Mn and 3 eV on W)", "program": "dft", "known_error": "On oxides and halides with a U in our tests, it told rightly whether a magnet has a net moment or is an antiferromagnet in 158 of 184, missed measured ordered moments by 0.3 μB on average, and gave an order to 10 of 11 that really have none. Its competing phases and elements may have used one too. Put on one zero, their energies agreed within 0.13 meV per atom in nine of ten, but about one magnetic run in fifty ended in another state."}, "notes": ["The moments are spins alone, and a site's is that within a sphere whose radius is about 0.4 of its atom's shortest bond.", "The values with spin–orbit coupling rest on a further run, with no atom moved and the spins started along c. All the others leave it out.", "A real form can lie above another if it is made at high pressure or temperature. DFT can also misrank two forms, as r²SCAN puts rutile above anatase, and hcp Co above bcc.", "In our tests on oxides, the gap in r²SCAN with a U missed measured ones by 0.5 eV on average, and was about as often too wide as too narrow.", "With spin–orbit coupling a gap in r²SCAN+U is usually too narrow, so it needn't be nearer the real one than the gap without."], "caution": "Some of these results are doubtful; see the notes after them.", "structure": {"cell": {"a": 8.101}, "sites": [["Pb", "8c", 0.25, 0.25, 0.25], ["Mn", "4a", 0, 0, 0], ["W", "4b", 0.5, 0.5, 0.5], ["O", "24e", 0.2633, 0, 0]], "relaxed_in": "r²SCAN+U (U = 1.7 eV on Mn and 3 eV on W)", "starting_structure": "a calculated one from the Materials Project"}, "values": {"magnetic_order": "antiferromagnetic", "kind_of_order_is_decided_in_this_method": true, "net_moment_μB_per_formula_unit": 0.0, "site_moments_μB": {"Mn": [4.19, -4.19]}, "with_spin_orbit": {"sizes_of_spin_moments_μB": {"Mn": 4.19}}, "without_it_on_the_same_k_points": {"sizes_of_spin_moments_μB": {"Mn": 4.19}}, "list_of_orders": [{"order": "the ground state's order (spins opposed in half of the Mn–Mn pairs at 5.73 Å)", "energy_meV_per_magnetic_atom": -10.7}, {"order": "spins opposed in 2/3 of the Mn–Mn pairs at 5.73 Å", "energy_meV_per_magnetic_atom": -7.3}, {"order": "parallel spins", "energy_meV_per_magnetic_atom": 0}]}, "ground_state": {"method": "r²SCAN+U", "program": "dft", "energy_above_hull_meV_per_atom": 44}, "notes_on_the_results": {"notes": ["By their coarse meshes of k-points, the list's energies can be several meV off.", "The crystal lies 44 meV per atom above another structure of this formula, one from the Materials Project in space group Pnma.", "Spins are opposed in half of the Mn–Mn pairs at 5.73 Å and in all at 8.10 Å. The spins form alternating (111) layers, 4.7 Å apart.", "This is the lowest state found from three collinear starts. The list's distances and energies, per Mn, are from rougher runs with fewer k-points, on the structure relaxed from parallel spins. With the full k-points, and relaxed only where that promised a gain, this state lies 10.5 meV per Mn below parallel spins. Relaxing this order promised next to no gain, so its structure is the one to which the parallel start relaxed."]}}